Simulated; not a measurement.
{"formula": "C2H7AgN6O", "space_group": "P2_1/c", "property": "relaxed structure and formation energy", "method": {"name": "r²SCAN+rVV10", "program": "dft", "known_error": "On molecular and organic crystals with hydrogen in our tests, none with a Hubbard U, it put 14 formation energies 0.1 eV per atom below their measured enthalpies, and made volumes 5% too small, on average. Its competing phases and elements may have used any of our builds. Put on one zero, their energies agreed within 0.13 meV per atom in nine of ten, but about one magnetic run in fifty ended in another state."}, "notes": ["The hull is built from a list of measured and predicted phases of these elements, in the same method. Most of those were relaxed by a learned potential and then loosely by DFT, which in a few left the potential's cell as it was.", "In our tests the cohesive energies of 22 transition metals missed by 0.4 eV per atom on average, and a compound carries its elements' errors in proportion.", "The formation energy leaves out zero-point energy, which matters with so much hydrogen, and in our tests those of compounds rich in N–H bonds lay 0.06 to 0.19 eV per atom below their measured enthalpies.", "An organic compound can lie far above the hull and still keep, since its bonds change only over high barriers.", "The groups are judged by their atoms' distances, and leave out bonds to metals.", "A label such as C1 counts that element's sites, in the structure's order.", "The formation energy is relative to fcc Ag, graphite, O₂ molecules, N₂ molecules and H₂ molecules.", "Our list of phases has no other structure of this formula, so none was compared.", "r²SCAN+rVV10 puts Cu's and Ag's filled d levels too high, so such a compound's gap is typically 0.6 to 1.1 eV too narrow, and can close."], "structure": {"cell": {"a": 6.242, "b": 15.451, "c": 6.458, "beta": 104.98}, "sites": [["Ag", "4e", 0.0548, 0.2423, 0.1246], ["C", "4e", 0.4002, 0.0915, 0.8222], ["C", "4e", 0.4327, 0.7368, 0.6157], ["O", "4e", 0.0951, 0.0095, 0.3067], ["N", "4e", 0.2038, 0.6168, 0.505], ["N", "4e", 0.2618, 0.7087, 0.0422], ["N", "4e", 0.3463, 0.6283, 0.0768], ["N", "4e", 0.3812, 0.217, 0.3065], ["N", "4e", 0.4132, 0.65, 0.6118], ["N", "4e", 0.4443, 0.1329, 0.334], ["H", "4e", 0.1515, 0.5296, 0.9267], ["H", "4e", 0.1565, 0.5722, 0.6026], ["H", "4e", 0.2159, 0.0509, 0.3159], ["H", "4e", 0.2113, 0.5866, 0.3666], ["H", "4e", 0.2699, 0.1214, 0.6964], ["H", "4e", 0.3309, 0.074, 0.956], ["H", "4e", 0.4563, 0.0333, 0.7561]], "relaxed_in": "r²SCAN+rVV10", "before_relaxation": {"source": "a measured one from the Crystallography Open Database", "space_group": "P2_1/c", "cell": {"a": 6.163, "b": 15.885, "c": 6.78, "beta": 104}, "sites": [["Ag", "4e", 0.0521, 0.2417, 0.1294], ["C", "4e", 0.3959, 0.0959, 0.8327], ["C", "4e", 0.4355, 0.7366, 0.6117], ["O", "4e", 0.098, 0.0053, 0.3025], ["N", "4e", 0.2063, 0.6198, 0.5018], ["N", "4e", 0.2633, 0.7106, 0.0374], ["N", "4e", 0.3488, 0.6313, 0.0724], ["N", "4e", 0.3805, 0.2186, 0.3113], ["N", "4e", 0.4144, 0.6527, 0.6105], ["N", "4e", 0.4397, 0.1365, 0.3378], ["H", "4e", 0.124, 0.519, 0.917], ["H", "4e", 0.147, 0.582, 0.568], ["H", "4e", 0.201, 0.041, 0.305], ["H", "4e", 0.227, 0.594, 0.392], ["H", "4e", 0.2769, 0.1232, 0.7361], ["H", "4e", 0.3455, 0.0811, 0.9514], ["H", "4e", 0.4401, 0.0459, 0.7729]]}}, "values": {"formation_energy_eV_per_atom": -0.097, "energy_above_hull_meV_per_atom": 274, "cohesive_energy_eV_per_atom": 4.01, "band_gap_eV": 3.31, "gap_is_direct": true, "least_direct_gap_eV": 3.31, "density_g_per_cm3": 2.64, "volume_Å3_per_atom": 8.85, "magnetic_order": "none", "covalent_groups_of_non_metals_per_formula_unit": {"C2H5N6": 1, "H2O": 1}, "dimensions_of_bonding": 1, "is_polar": false, "nearest_neighbours_Å": {"O–H": 0.97, "N–H": 1.02, "C–H": 1.09, "N–N": 1.29, "C–N": 1.34, "Ag–N": 2.11}, "neighbours": {"Ag": "3 N (1 at 2.11, 1 at 2.13 and 1 at 2.52 Å, the nearest two 170° apart) [AgN₃, flat, with angles of 71, 119 and 170°; 1 more N at 2.98 Å]", "C1": "3 H at 1.09 Å and 1 N at 1.45 Å", "C2": "3 N (1 at 1.34 and 2 at 1.35 Å)", "O": "2 H at 0.97 and 0.98 Å (104° apart)", "N1": "2 H at 1.02 and 1.03 Å (109° apart), 1 N at 1.41 Å and 1 Ag at 2.52 Å (N–N–Ag 108°)", "N2 and N4": "1 C at 1.34 to 1.35 Å, 1 N at 1.35 to 1.36 Å (C–N–N 105 to 106°) and 1 Ag at 2.11 to 2.13 Å", "N3 and N6": "2 N at 1.29 to 1.36 Å (109 to 110° apart)", "N5": "2 C at 1.35 and 1.45 Å and 1 N at 1.41 Å", "H1": "1 O at 0.97 Å, facing 1 N at 2.03 Å (O–H···N 153°)", "H2": "1 N at 1.03 Å, facing 1 O at 1.93 Å (N–H···O 174°)", "H3": "1 O at 0.98 Å, facing 1 N at 1.89 Å (O–H···N 179°)", "H4": "1 N at 1.02 Å, facing 1 O at 2.29 Å (N–H···O 116°)", "H5, H6 and H7": "1 C at 1.09 Å"}, "shortest_distances_of_other_pairs_Å": {"Ag–Ag": 3.24}, "lowest_mixture_of_other_formulas": [{"formula": "C3H6N6", "space_group": "P2_1/c", "share_of_atoms": 0.441, "formation_energy_eV_per_atom": -0.23}, {"formula": "NH4CH2O2N", "space_group": "Ibam", "share_of_atoms": 0.324, "formation_energy_eV_per_atom": -0.731, "structure_is_from": "the Materials Project"}, {"formula": "N2", "space_group": "P4_2/mnm", "share_of_atoms": 0.098, "formation_energy_eV_per_atom": -0.047, "structure_is_from": "the Materials Project"}, {"formula": "NH3", "space_group": "P2_13", "share_of_atoms": 0.078, "formation_energy_eV_per_atom": -0.365, "structure_is_from": "the Materials Project"}, {"formula": "Ag", "share_of_atoms": 0.059}], "energy_above_that_mixture_meV_per_atom": 274}, "measured": ["Measured at 173 K: a = 6.163 Å, b = 15.885 Å, c = 6.780 Å and β = 104.00° (Inorganic Chemistry, 2012; COD 4329113). The relaxed volume is 6.6% smaller. In the measured cell, the relaxed fractional coordinates put every atom but H within 0.11 Å of its measured place, and every H within 0.28 Å. A measured place of H is often rough, above all where it was found with X-rays, which hardly see H and put it too near the atom that it is bonded to.", "Measured: volume 9.47 Å³/atom (296 K, diffraction)."], "notes_on_the_results": {"notes": ["DFT reaches this structure both by itself and after a learned potential has taken the relaxation's first steps. No distortion of lower symmetry was looked for, except any that an order of spins or orbitals brings, so the crystal may be unstable against one.", "Its volume ends 7% smaller than in the measured structure from which it began. The calculation leaves out thermal and zero-point expansion.", "The strongest bonds, judged by their lengths, form chains and separate H₂O groups, and the shortest contact between those is N–H at 1.89 Å. Between atoms other than H it is O–N at 2.87 Å.", "No moments survive from a start with parallel spins.", "The band gap is direct, at Γ."]}, "run_times": {"relaxation_and_ground_state": ["The learned potential PET-MAD, first guess at the structure, which DFT may not use (68 atoms): 38 s on 4 vCPUs (AMD EPYC).", "r²SCAN+rVV10 single point, 2 runs (68 atoms, 16 k-points, spin-polarised): 21 s each on 16 vCPUs (AMD EPYC).", "r²SCAN+rVV10 relaxation, 4 runs (68 atoms): from 17 s (12 k-points, 5 steps) to 47 s (16 k-points, 17 steps) on 16 vCPUs (AMD EPYC), summing to 2.0 min.", "r²SCAN+rVV10 single point with band energies, 2 runs (68 atoms, 18 k-points): 11 s (bands at 5 k-points) and 21 s (bands at 54 k-points) on 16 vCPUs (AMD EPYC).", "Together these used 54 vCPU-minutes."]}}